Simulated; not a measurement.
{"formula": "LaY2In9", "space_group": "P4/mmm", "property": "plasma frequency and Fermi velocity", "method": {"name": "r²SCAN", "program": "The DFT code and BoltzTraP2 26.3.1", "known_error": "In our tests on 28 metals, its plasma frequencies missed the measured ones by 13% in the median and were mostly too high, most of all in the magnets Fe and FeSn, at 1.7 and 2.6 times the measured."}, "notes": ["BoltzTraP2 interpolated the bands from 2940 irreducible k-points. The sums over the Fermi surface are at 300 K, without spin–orbit coupling. The plasma frequency is Drude's, unscreened. All electrons are taken to have one mean free path λ, which isn't calculated. Correlations that make electrons heavier are left out."], "structure": {"cell": {"a": 4.67, "c": 13.976}, "sites": [["La", "1a", 0, 0, 0], ["Y", "2g", 0, 0, 0.3379], ["In", "1c", 0.5, 0.5, 0], ["In", "2e", 0, 0.5, 0.5], ["In", "2h", 0.5, 0.5, 0.3353], ["In", "4i", 0, 0.5, 0.1734]], "relaxed_in": "r²SCAN", "starting_structure": "a calculated one from the Alexandria database"}, "values": {"plasma_frequency_eV": 5.45, "rms_fermi_velocity_1e5_m_per_s": 7.8, "resistivity_times_mean_free_path_1e-16_ohm_m2": 14.1, "lowest_plasma_frequency_eV": 5.4, "highest_plasma_frequency_eV": 5.54, "resistivity_times_mean_free_path_along_best_axis_1e-16_ohm_m2": 14.1, "resistivity_times_mean_free_path_along_worst_axis_1e-16_ohm_m2": 14.2}, "ground_state": {"method": "r²SCAN", "program": "dft", "energy_above_hull_meV_per_atom": 2, "magnetic_order": "none"}, "notes_on_the_results": {"notes": ["The plasma frequency is 5.40 eV in the ab plane and 5.54 along c, with a root mean square of 5.45. On their own k-mesh, these sums have 0.47 states per eV and atom at the Fermi level.", "The resistivity times λ is 14.2 × 10⁻¹⁶ Ω m² in the ab plane and 14.1 along c, with a harmonic mean of 14.1."]}, "run_times": {"this_property": ["r²SCAN single point with band energies (12 atoms, 144 k-points, bands at 40 k-points): 19 s on 4 vCPUs (AMD EPYC).", "r²SCAN single point with band energies, 11 runs (12 atoms, 144 k-points): from 12 s (bands at 84 k-points) to 72 s (bands at 1,470 k-points) on 16 vCPUs (AMD EPYC), summing to 6.6 min.", "BoltzTraP2, band interpolation and Boltzmann transport, 6 runs (12 atoms, 8 bands): from 8 s (40 irreducible k-points) to 73 s (2,940 irreducible k-points) on 4 vCPUs (AMD EPYC), summing to 2.0 min.", "Together these used 1.9 vCPU-hours."]}}